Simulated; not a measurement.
{"formula": "TlCaBiCl6", "space_group": "P-31c", "property": "band gap", "method": {"name": "HSE06, without phonons or spin–orbit coupling, but for the values that name the coupling", "program": "dft", "known_error": "In our tests on ten halides of Tl or Pb, HSE06 without spin–orbit coupling missed the measured gap by 0.3 eV on average, either way."}, "notes": ["HSE06's band edges were sought on its k-mesh, at points where the ground state's bands lie at or near their edges, and where its own levels pointed to a narrower gap. So a place that symmetry doesn't fix is usually taken from those bands, and is only rough.", "The change that spin–orbit coupling makes to the gap is from HSE06 made self-consistent with it.", "In our tests on five halides of Tl or Pb, HSE06's gap with the coupling was 0.4 to 1.0 eV narrower than the measured one.", "Coordinates of k are in the reciprocal axes of the conventional cell."], "values": {"band_gap_eV": 4.4, "gap_type": "indirect", "valence_top_at": "Γ", "conduction_bottom_at": "near k = (0.54, −0.26, 0.18)", "least_direct_gap_eV": 4.44, "least_direct_gap_at": "Γ", "band_gap_with_spin_orbit_eV": 3.21, "gap_type_with_spin_orbit": "direct, or nearly so", "least_direct_gap_with_spin_orbit_eV": 3.21}, "structure": {"cell": {"a": 7.118, "c": 13.081}, "sites": [["Tl", "2b", 0, 0, 0], ["Ca", "2c", "1/3", "2/3", 0.25], ["Bi", "2d", "2/3", "1/3", 0.25], ["Cl", "12i", 0.0012, 0.3726, 0.6321]], "relaxed_in": "r²SCAN+rVV10", "starting_structure": "a calculated one from the Alexandria database"}, "ground_state": {"method": "r²SCAN+rVV10", "program": "dft", "energy_above_hull_meV_per_atom": 33, "band_gap_eV": 3.91, "band_gap_with_spin_orbit_eV": 2.75, "magnetic_order": "none"}, "run_times": {"this_property": ["HSE06 single point with band energies, 2 runs (18 atoms, 12 k-points): 23 s (bands at 1 k-point) and 65 s (bands at 4 k-points) on 16 vCPUs (Intel Xeon).", "HSE06+SOC single point with band energies (18 atoms, 12 k-points, bands at 1 k-point): 2.5 min on 32 vCPUs (Intel Xeon).", "Together these used 1.8 vCPU-hours."]}}